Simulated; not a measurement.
{"formula": "NaMnAs", "space_group": "P4/nmm", "property": "electronic permittivity and Born charges", "method": {"name": "HSE06 perturbation theory, with the ions held, on the structure from r²SCAN, in its magnetic order", "program": "dft", "known_error": "In our tests of HSE06 on 15 magnetic insulators, beside four in which it gave no value or didn't finish, the electronic permittivity was typically 6% from the measured one, and no crystal's mean error was much over 10%, except in two compounds of Eu, whose values were 20 and 51% too high."}, "notes": ["The indices and the reflectance, at normal incidence, hold well below the gap and above the vibrations, and the polarisability is by Clausius and Mossotti's relation. A single permittivity is a mean over directions, and the single index and the reflectance follow from the mean electronic permittivity. The principal indices are listed lowest first, and the birefringence is their spread.", "Tensors have x along a and y in the plane of a and b, and a Born tensor is that of the atom at its site's listed position, with a row for each direction of the field.", "The structure's stability wasn't tested in HSE06.", "The remaining notes are on the crystal's structure and ground state.", "r²SCAN can choose the wrong magnetic order, or give one to a crystal that really has none."], "caution": "Some of these results are doubtful; see the notes after them.", "values": {"electronic_permittivity": 7.68, "refractive_index": 2.77, "principal_refractive_indices": [2.496, 2.9, 2.9], "birefringence": 0.404, "reflectance_below_the_gap": 0.221, "electronic_polarisability_Å3_per_formula_unit": 10.1, "electronic_permittivity_tensor": [[8.41, 0, 0], [0, 8.41, 0], [0, 0, 6.23]], "born_charges_e": [{"site": "Na", "mean": 1.25, "tensor": [[1.15, 0, 0], [0, 1.15, 0], [0, 0, 1.45]]}, {"site": "Mn", "mean": 1.03, "tensor": [[1.4, 0, 0], [0, 1.4, 0], [0, 0, 0.3]]}, {"site": "As", "mean": -2.28, "tensor": [[-2.55, 0, 0], [0, -2.55, 0], [0, 0, -1.76]]}]}, "structure": {"origin_choice": 2, "cell": {"a": 4.178, "c": 7.042}, "sites": [["Na", "2c", 0.25, 0.25, 0.3561], ["Mn", "2a", 0.75, 0.25, 0], ["As", "2c", 0.25, 0.25, 0.7877]], "relaxed_in": "r²SCAN", "starting_structure": "a measured one from the Crystallography Open Database"}, "ground_state": {"method": "r²SCAN", "program": "dft", "energy_above_hull_meV_per_atom": 0, "magnetic_order": "antiferromagnetic"}, "notes_on_the_results": {"notes": ["Where the gap without exact exchange is narrow or closed, as it is here, HSE06's electronic permittivity can be far off.", "The remaining notes are on the crystal's structure and ground state.", "Without a U, the gap in r²SCAN of a compound with moments on an open d shell can be several times too narrow."]}, "run_times": {"this_property": ["HSE06 single point (6 atoms, 64 k-points, spin-polarised): 22 s on 16 vCPUs (AMD EPYC).", "HSE06 DFPT permittivity and Born charges with their ground state (6 atoms, 64 k-points, further k-points of its own for the field's response, spin-polarised): 6.4 min on 16 vCPUs (AMD EPYC).", "Together these used 1.8 vCPU-hours."]}}